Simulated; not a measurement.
{"formula": "BaTiRuO6", "space_group": "P312", "property": "surface energy and band edges", "of": {"face": "(1 0 -1 2)", "terminations": ["half a plane of BaO2, with O at 0.45 Å beneath it as cut", "half a plane of BaO2, with O at 0.52 Å beneath it as cut"]}, "method": {"name": "r²SCAN on a slab", "program": "dft"}, "notes": ["The cut leaves half of one plane on each side, and a face that ends in a whole plane can have very different values.", "The cut breaks 9.0 Ba–O (2.68 to 2.76 Å), 1.8 Ru–O (1.93 Å) and 1.8 Ti–O (1.94 Å) bonds per nm², for the two new faces together.", "The slab's two sides differ, so its energy and stress are their means, and any pair of numbers is in the order of the terminations.", "The slab is bare and stoichiometric. A learned potential (PET-OMat) chose its cut and starting positions, from which r²SCAN relaxed it, with its middle held.", "The remaining notes are on the crystal's structure and ground state.", "r²SCAN can choose the wrong magnetic order, or give one to a crystal that really has none."], "caution": "Some of these results are doubtful; see the notes after them.", "values": {"mean_surface_energy_J_per_m2": null, "ionisation_energy_eV": null, "electron_affinity_eV": null}, "structure": {"cell": {"a": 5.189, "c": 5.679}, "sites": [["Ba", "1a", 0, 0, 0], ["Ti", "1d", "1/3", "2/3", 0.5], ["Ru", "1f", "2/3", "1/3", 0.5], ["O", "6l", 0.4037, 0.0063, 0.6947]], "relaxed_in": "r²SCAN", "starting_structure": "a calculated one from the Alexandria database", "slab": {"atoms": 144, "thickness_A": 19.1, "surface_cell": {"a": 5.27, "b": 21.02, "gamma": 91.0}}}, "ground_state": {"method": "r²SCAN", "program": "dft", "energy_above_hull_meV_per_atom": 62, "magnetic_order": "antiferromagnetic", "kind_of_order_is_decided_in_this_method": false}, "notes_on_the_results": {"notes": ["More than 3.5 Å below the face, neighbouring atoms move 0.5 Å against each other as the slab relaxes, so it may no longer be a piece of this crystal. So its figures are unreliable, and none is given as a value.", "The remaining notes are on the crystal's structure and ground state.", "The magnetic order is undecided, since the lowest states are too close to rank with confidence.", "A distortion to a lower symmetry strains the crystal by up to 2.6% and shifts atoms by up to 0.06 Å, which is averaged out in the structure that is given.", "Without a U, the gap in r²SCAN of a compound with moments on an open d shell can be several times too narrow.", "The ground state leaves out spin–orbit coupling, which is strong on Ru, and can change or remove the moments, and with them the order and any gap."], "on_the_method": {"known_error": "None applies, since it gives no value."}}, "run_times": {"this_property": ["The learned potential PET-OMat, first guess at the structure, which DFT may not use (18 atoms): 12 s on 4 vCPUs (Intel Xeon).", "The learned potential PET-OMat, screening and relaxations of candidate slabs, 6 runs: from 7 s (at most 96 atoms) to 7.0 min (at most 200 atoms, 5 faces) on 16 vCPUs, summing to 25 min.", "r²SCAN single point, 12 runs (spin-polarised): from 38 s (18 atoms, 112 k-points) to 38 min (144 atoms, 12 k-points, cell with vacuum) on 16 vCPUs (Intel Xeon), summing to 2.1 h.", "r²SCAN single point, 5 runs (spin-polarised, cell with vacuum): from 19 min (144 atoms, 33 k-points) to 55 min (252 atoms, 16 k-points) on 32 vCPUs (Intel Xeon), summing to 2.7 h.", "r²SCAN relaxation in a fixed cell, 5 runs (spin-polarised, cell with vacuum): from 5.6 min (36 atoms, 15 k-points, 14 steps) to 33 min (162 atoms, 4 k-points, 12 steps) on 16 vCPUs (Intel Xeon), summing to 76 min.", "r²SCAN relaxation in a fixed cell, 2 runs (spin-polarised, cell with vacuum): 25 min (144 atoms, 14 k-points, 11 steps) and 32 min (162 atoms, 9 k-points, 8 steps) on 32 vCPUs (Intel Xeon).", "r²SCAN single point with band energies (144 atoms, 33 k-points, bands at 14 k-points, spin-polarised, cell with vacuum): 27 min on 32 vCPUs (Intel Xeon).", "r²SCAN single point with band energies, 2 runs (spin-polarised): 12 s (18 atoms, 75 k-points, bands at 1 k-point) and 11 min (72 atoms, 24 k-points, bands at 29 k-points, cell with vacuum) on 16 vCPUs (Intel Xeon).", "r²SCAN single point with band energies (18 atoms, 30 k-points, bands at 1 k-point, spin-polarised): 24 s on 4 vCPUs (Intel Xeon).", "HSE06 single point with band energies (18 atoms, 30 k-points, bands at 3 k-points, spin-polarised): 47 s on 16 vCPUs (Intel Xeon).", "HSE06 single point (36 atoms, 8 k-points, spin-polarised, cell with vacuum): 4.4 min on 16 vCPUs (Intel Xeon).", "Together these used 196 vCPU-hours.", "These runs were for 4 cuts of its faces together."]}}